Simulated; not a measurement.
{"formula": "Sr4SbAsO", "space_group": "I4mm", "property": "self-trapping of a carrier as a small polaron", "of": {"carrier": "electron"}, "method": {"name": "r²SCAN+rVV10 supercell at one k-point, searched from several distortions in PBEsol, with the carrier's self-interaction avoided by taking its energy from an orbital of the distorted, neutral cell and its forces from a run with a twentieth of it", "program": "VASP 6.6.1, with our DFT code for the permittivities", "known_error": "In 34 cases in oxides and halides, of which only three were free holes, it agreed with measurement on whether a carrier traps itself."}, "notes": ["A starting distortion around a single atom was calculated for Sr, and for no other element.", "Only a few of the crystal's bonds and sites were distorted, so a trap elsewhere isn't ruled out.", "The values leave out spin–orbit coupling.", "The remaining notes are on the crystal's structure and ground state.", "The gap in r²SCAN+rVV10 is typically 20 to 30% too narrow, by our tests.", "With spin–orbit coupling a gap in r²SCAN+rVV10 is usually too narrow, so it needn't be nearer the real one than the gap without."], "values": {"trapping_energy_eV": 0.0}, "structure": {"cell": {"a": 4.871, "c": 17.063}, "sites": [["Sr", "2a", 0, 0, 0], ["Sr", "2a", 0, 0, 0.3498], ["Sr", "4b", 0, 0.5, 0.1608], ["Sb", "2a", 0, 0, 0.8039], ["As", "2a", 0, 0, 0.5317], ["O", "2a", 0, 0, 0.1465]], "relaxed_in": "r²SCAN+rVV10", "starting_structure": "a calculated one, made by putting other elements into a structure from the Materials Project or the Crystallography Open Database and relaxing it with the learned potential PET-OMat"}, "ground_state": {"method": "r²SCAN+rVV10", "program": "our DFT code", "energy_above_hull_meV_per_atom": 0, "magnetic_order": "none"}, "notes_on_the_results": {"notes": ["The supercell has 56 atoms, and its images lie 9.7 Å apart. In that cell, at one mean-value k-point, away from Γ, VASP relaxed four starting distortions with PBEsol, in which none bound the electron, and then the likeliest of them with r²SCAN+rVV10. In r²SCAN+rVV10, at that k-point, the undistorted cell's lowest empty orbital is 89% on Sr, 6% on Sb and 6% on As, counting only what lies within spheres about the atoms, which would miss much of it if it is s-like.", "No self-trapped electron was found. From the likeliest starting structure it spread too far to count as localised in both functionals, even when the forces that it exerts on the atoms were artificially increased. So the trapping energy is given as 0. A large polaron, wider than the cell, isn't ruled out."]}, "run_times": {"this_property": ["Our DFT code, r²SCAN single point, 2 runs (7 atoms): 9 s (75 k-points) and 14 s (243 k-points) on 4 vCPUs (AMD EPYC).", "Our DFT code, r²SCAN single point with band energies, 6 runs (7 atoms, 75 k-points): from 7 s (bands at 6 k-points) to 19 s (bands at 50 k-points) on 4 vCPUs (AMD EPYC), summing to 62 s.", "Our DFT code, r²SCAN DFPT Γ-point phonons, permittivity and Born charges with their ground state (7 atoms, 72 k-points, 576-point k-mesh for the density and further k-points of its own for the field's response): 1.9 min on 16 vCPUs (Intel Xeon).", "pydefect, finite-size charge corrections: 2 s on 4 vCPUs (Intel Xeon)."]}}